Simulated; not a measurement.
{"material": "amorphous SiO₂/largely crystalline HfO₂ with an oxide layer of 75% Al and 25% P", "family": "dipole layers between amorphous silica and largely crystalline hafnia", "design": {"dopant": "Al", "codopant": "P", "share": 25}, "added_cations_1e14_per_cm2": {"Al": 5.44, "P": 1.81}, "method": "Learned potentials made this structure. NEP89 quenched the two films, and PET-MAD relaxed them, and then, with every mass set to 25 u, melted the middle of the stack at 5000 K, held it at 3200 K for 4.5 ps, cooled it to 1400 K in 9 ps and then to 100 K, and relaxed it. r²SCAN at 500 eV (PAW, Γ point, dipole correction) then relaxed it for up to 12 steps, towards 0.12 eV/Å. Atoms tagged 0 stayed where the potentials put them, and those tagged 2 moved as one body. The undoped stacks' and crystalline oxides' values were calculated beforehand in the DFT code, with the same PAW files. A threshold shift is the vacuum step of a blank, which is the same stack with a layer of HfO₂, less this stack's. In trials with P alone, no chain of bonds joined the silica to the hafnia in 3 of 16 cells. The shift of such a cell is that of two separate faces with the oxide between them, and not of a bonded gate stack.", "check_against_measurements": "This method missed its check: for six elements, differences between mean shifts were 0.32 V off, where 0.25 was allowed and predicting no change gives 0.44. That supports a large change's direction, and not its size. The other quantities are unchecked. Measured with Al alone, in other stacks: +40 mV for each 10¹⁴/cm² (Suarez-Segovia et al., IEEE Electron Device Letters), and +0.12 V for 0.56 nm of its oxide (Zheng et al., IEEE Transactions on Electron Devices, 2022). No measured shift was compared for P.", "limits": "There is no silicon channel, gate metal or fixed charge, and the layer was put at the interface by hand. The potentials have no explicit long-range electrostatics. PET-MAD's energies favour large dipoles more than r²SCAN's do, so it probably exaggerates differences between layers. The slab's free faces can set its gap. The melt's height is fixed by an assumed volume for each oxide, which the added thickness mostly repeats.", "note": "This is one small glass. Its step scatters from glass to glass by 0.6 to 1.2 V, depending on the layer, so only the mean of many is a prediction. A state's shares are as the DFT code divides it among the atoms, and another division would give other shares.", "zero_of_the_shifts": "The blank only adds HfO₂ to HfO₂, which should shift nothing, yet its vacuum step lies 0.26 ± 0.05 V from that of the stack with no layer, for an unknown cause. So the zero of these shifts is unsure by about that much, and those from the blank were mostly more negative than the measured ones.", "threshold_shift_of_all_cells_V": {"mean": 0.041, "standard_error": 0.094, "cells": 127, "mean_from_the_stack_with_no_layer": 0.302}, "r2SCAN": {"vacuum_step_hafnia_less_silica_eV": -2.307, "slab_gap_eV": 3.731, "highest_filled_state_shares": {"O": 0.95, "Si": 0.02, "Hf": 0.0, "Al": 0.03, "P": 0.0}, "lowest_empty_state_shares": {"O": 0.4, "Si": 0.0, "Hf": 0.59, "Al": 0.0, "P": 0.0}, "threshold_shift_V": 1.012, "largest_force_left_eV_per_angstrom": 0.104, "dopants": {"Al": {"effective_coordination_number": 3.96, "oxygen_bond_angstrom": 1.776, "share_of_its_oxygens_on_Si": 0.33, "share_of_its_oxygens_on_Hf": 0.43}, "P": {"effective_coordination_number": 3.97, "oxygen_bond_angstrom": 1.533, "share_of_its_oxygens_on_Si": 0.25, "share_of_its_oxygens_on_Hf": 0.5}}, "Si_O_Si_bridges": 45, "oxygens_on_one_Si": 7, "O_O_bonds": 0}, "structure_from_the_learned_potentials": {"cell_angstrom": [10.5, 10.5, 29.0], "elements": "O O Si O O O O Si O O O Si O O O Si O Si Si O O O O O O O Si O Si Si O O O Si O O Si O Si O Si O O O O Si O O Si O Si O O O O Si O O Si O O Si Si O O Si Si O Si Si O O O O Hf O O O O O O O O O Hf Hf O Hf Hf O O Hf O Hf O O O Hf O Hf Hf O O O O O O Hf Hf O O O Hf Hf O O Hf O Hf O O Hf O O O Hf O O O O Hf Hf O Hf O O O Hf O O O O Hf Hf Al O O O Al O P O O O Al Al O Al O O O O Al O P O", "tags": "1000100110000110010010110010011010101111100110011111001110000100111100112212111222122212111221121121212122212211121212112222122111122211211121211111111111111111111111", "positions_angstrom": [[6.324, 8.987, 9.966], [10.329, 9.98, 5.495], [3.38, 1.358, 6.198], [6.757, 5.049, 8.392], [0.395, 9.536, 10.239], [6.169, 8.656, 5.694], [4.841, 9.188, 7.877], [3.26, 8.787, 11.849], [3.752, 4.468, 12.0], [3.032, 5.545, 5.27], [8.821, 7.913, 5.571], [7.364, 7.682, 6.238], [7.902, 3.769, 6.423], [8.007, 7.021, 10.269], [3.136, 2.293, 10.456], [0.332, 0.782, 6.313], [10.494, 8.426, 7.603], [4.149, 2.077, 9.219], [10.331, 9.633, 8.692], [9.469, 2.91, 8.419], [9.34, 4.713, 10.413], [4.723, 3.605, 9.019], [4.836, 5.971, 10.189], [5.141, 0.82, 9.571], [10.488, 4.592, 6.715], [1.016, 7.548, 5.304], [10.226, 3.603, 9.673], [3.54, 8.05, 5.932], [9.413, 3.357, 6.858], [4.469, 5.924, 11.81], [10.224, 3.661, 16.86], [0.295, 0.471, 7.917], [0.212, 2.402, 10.594], [10.304, 8.426, 5.973], [3.494, 7.187, 12.058], [1.853, 0.997, 5.877], [10.486, 9.624, 11.892], [5.693, 6.107, 12.805], [3.307, 2.909, 11.968], [9.823, 3.228, 12.836], [0.422, 2.211, 12.195], [9.912, 2.078, 5.991], [6.963, 6.157, 5.934], [6.803, 4.502, 10.769], [0.968, 4.53, 9.179], [3.625, 4.202, 6.036], [1.872, 6.428, 7.435], [1.686, 8.79, 12.289], [7.67, 8.35, 9.338], [3.698, 9.208, 10.324], [5.71, 4.751, 9.584], [0.385, 0.624, 12.493], [3.558, 1.579, 7.805], [3.666, 2.724, 5.346], [4.396, 1.979, 12.706], [4.973, 9.692, 9.426], [4.062, 9.782, 12.847], [4.324, 0.111, 5.731], [2.386, 6.914, 5.951], [5.187, 4.408, 6.403], [7.48, 7.823, 7.838], [8.068, 5.525, 10.908], [4.714, 9.126, 6.276], [2.556, 3.998, 7.259], [10.012, 8.432, 12.933], [9.508, 4.728, 13.409], [4.909, 0.581, 13.337], [1.865, 2.772, 12.668], [6.7, 4.818, 6.78], [1.29, 4.928, 7.671], [8.31, 5.678, 12.544], [8.735, 9.538, 9.083], [6.415, 5.763, 23.666], [1.165, 8.517, 21.905], [3.068, 3.506, 18.195], [1.156, 5.79, 21.714], [1.275, 9.929, 18.168], [8.678, 4.404, 14.736], [9.922, 7.275, 19.653], [4.668, 8.519, 21.894], [4.667, 0.544, 21.709], [6.415, 0.513, 23.661], [7.487, 6.928, 15.089], [2.912, 5.765, 23.66], [9.917, 9.637, 22.203], [8.163, 1.8, 23.298], [2.837, 4.591, 19.993], [8.164, 7.049, 23.296], [1.281, 0.705, 19.68], [1.891, 2.44, 16.804], [6.957, 1.731, 16.725], [4.665, 1.802, 23.292], [4.663, 3.268, 21.903], [4.581, 0.817, 19.554], [6.499, 4.618, 20.021], [9.914, 8.202, 23.73], [7.767, 4.863, 17.69], [8.023, 0.906, 19.711], [6.412, 8.204, 23.718], [4.748, 6.023, 19.569], [4.664, 7.054, 23.287], [8.076, 7.566, 17.907], [6.412, 2.954, 23.727], [6.198, 1.922, 19.846], [1.16, 3.265, 21.903], [9.912, 5.76, 23.666], [8.171, 8.514, 21.905], [9.982, 8.834, 18.362], [9.91, 4.384, 22.196], [9.911, 2.952, 23.723], [0.352, 2.107, 18.66], [6.548, 9.692, 16.504], [8.198, 5.945, 19.486], [2.911, 4.385, 22.196], [8.351, 10.171, 18.202], [2.918, 8.204, 23.717], [2.936, 8.592, 18.448], [9.918, 0.512, 23.675], [8.33, 0.243, 16.142], [2.902, 7.151, 19.836], [2.912, 2.953, 23.723], [2.918, 9.637, 22.192], [8.17, 0.538, 21.718], [4.666, 5.789, 21.71], [9.948, 4.8, 20.008], [1.163, 1.801, 23.295], [2.919, 0.513, 23.66], [2.901, 1.968, 19.614], [4.684, 2.081, 17.739], [6.334, 9.89, 19.941], [6.548, 3.246, 18.272], [6.414, 4.386, 22.197], [8.161, 3.261, 21.903], [1.161, 7.051, 23.294], [6.466, 7.121, 19.762], [8.348, 2.563, 18.871], [8.162, 5.788, 21.714], [1.127, 5.946, 19.538], [4.494, 10.067, 17.92], [2.979, 9.881, 20.074], [1.16, 0.542, 21.714], [9.954, 10.156, 20.077], [6.421, 9.637, 22.192], [6.338, 8.664, 18.275], [5.402, 0.706, 16.561], [1.239, 7.519, 17.886], [0.253, 5.727, 13.359], [4.762, 4.606, 18.101], [8.952, 4.709, 16.382], [4.652, 7.514, 18.03], [0.387, 2.342, 17.118], [7.114, 8.528, 12.873], [1.817, 5.133, 17.655], [8.697, 10.141, 11.737], [1.146, 6.401, 16.465], [0.854, 7.416, 13.493], [8.226, 10.42, 14.196], [8.631, 7.478, 16.174], [9.513, 8.985, 16.316], [4.874, 0.72, 14.924], [6.422, 0.396, 12.634], [9.872, 6.224, 16.452], [7.091, 6.862, 13.443], [1.634, 7.243, 15.058], [7.655, 9.948, 12.839], [10.129, 1.243, 16.384]]}, "structure_after_r2SCAN": {"cell_angstrom": [10.5, 10.5, 29.0], "elements": "O O Si O O O O Si O O O Si O O O Si O Si Si O O O O O O O Si O Si Si O O O Si O O Si O Si O Si O O O O Si O O Si O Si O O O O Si O O Si O O Si Si O O Si Si O Si Si O O O O Hf O O O O O O O O O Hf Hf O Hf Hf O O Hf O Hf O O O Hf O Hf Hf O O O O O O Hf Hf O O O Hf Hf O O Hf O Hf O O Hf O O O Hf O O O O Hf Hf O Hf O O O Hf O O O O Hf Hf Al O O O Al O P O O O Al Al O Al O O O O Al O P O", "tags": "1000100110000110010010110010011010101111100110011111001110000100111100112212111222122212111221121121212122212211121212112222122111122211211121211111111111111111111111", "positions_angstrom": [[6.351, 9.008, 9.966], [10.329, 9.98, 5.495], [3.38, 1.358, 6.198], [6.757, 5.049, 8.392], [0.456, 9.543, 10.204], [6.169, 8.656, 5.694], [4.841, 9.188, 7.877], [3.363, 8.819, 11.833], [3.866, 4.499, 12.037], [3.032, 5.545, 5.27], [8.821, 7.913, 5.571], [7.364, 7.682, 6.238], [7.902, 3.769, 6.423], [8.01, 7.021, 10.258], [3.156, 2.318, 10.452], [0.332, 0.782, 6.313], [10.494, 8.426, 7.603], [4.159, 2.079, 9.207], [10.331, 9.633, 8.692], [9.469, 2.91, 8.419], [9.346, 4.701, 10.396], [4.723, 3.605, 9.019], [4.884, 5.987, 10.198], [5.17, 0.84, 9.553], [10.488, 4.592, 6.715], [1.016, 7.548, 5.304], [10.241, 3.597, 9.66], [3.54, 8.05, 5.932], [9.413, 3.357, 6.858], [4.573, 5.965, 11.828], [10.684, 3.936, 16.584], [0.295, 0.471, 7.917], [0.257, 2.406, 10.579], [10.304, 8.426, 5.973], [3.582, 7.221, 12.073], [1.853, 0.997, 5.877], [10.581, 9.667, 11.845], [5.817, 6.203, 12.799], [3.376, 2.951, 11.947], [9.9, 3.264, 12.818], [0.5, 2.242, 12.172], [9.912, 2.078, 5.991], [6.963, 6.157, 5.934], [6.817, 4.495, 10.775], [0.978, 4.53, 9.18], [3.625, 4.202, 6.036], [1.872, 6.428, 7.435], [1.786, 8.85, 12.223], [7.68, 8.35, 9.329], [3.743, 9.232, 10.305], [5.722, 4.744, 9.586], [0.478, 0.657, 12.48], [3.558, 1.579, 7.805], [3.666, 2.724, 5.346], [4.48, 2.011, 12.644], [5.01, 9.713, 9.406], [4.19, 9.815, 12.816], [4.324, 0.111, 5.731], [2.386, 6.914, 5.951], [5.187, 4.408, 6.403], [7.48, 7.823, 7.838], [8.082, 5.523, 10.884], [4.714, 9.126, 6.276], [2.556, 3.998, 7.259], [10.115, 8.458, 12.872], [9.634, 4.799, 13.318], [5.048, 0.627, 13.242], [1.935, 2.824, 12.654], [6.7, 4.818, 6.78], [1.29, 4.928, 7.671], [8.391, 5.716, 12.504], [8.746, 9.536, 9.085], [6.85, 6.114, 23.477], [1.6, 8.868, 21.716], [3.476, 3.794, 18.006], [1.592, 6.14, 21.525], [1.7, 10.223, 17.98], [8.86, 4.553, 14.694], [10.366, 7.595, 19.451], [5.104, 8.87, 21.704], [5.102, 0.895, 21.519], [6.85, 0.864, 23.472], [7.769, 7.102, 15.024], [3.347, 6.115, 23.47], [10.352, 9.988, 22.014], [8.598, 2.151, 23.109], [3.281, 4.916, 19.808], [8.599, 7.4, 23.106], [1.703, 1.013, 19.479], [2.333, 2.696, 16.592], [7.328, 1.972, 16.537], [5.1, 2.153, 23.103], [5.098, 3.618, 21.714], [5.003, 1.134, 19.371], [6.918, 4.934, 19.843], [10.35, 8.553, 23.541], [8.18, 5.144, 17.562], [8.451, 1.196, 19.506], [6.848, 8.555, 23.528], [5.171, 6.311, 19.379], [5.1, 7.405, 23.098], [8.489, 7.846, 17.751], [6.848, 3.305, 23.538], [6.623, 2.241, 19.651], [1.596, 3.616, 21.713], [10.347, 6.111, 23.477], [8.606, 8.865, 21.716], [10.414, 9.128, 18.143], [10.345, 4.735, 22.006], [10.346, 3.303, 23.534], [0.79, 2.41, 18.436], [6.962, 9.936, 16.354], [8.61, 6.252, 19.307], [3.346, 4.736, 22.006], [8.777, 10.45, 18.009], [3.353, 8.554, 23.527], [3.36, 8.881, 18.259], [10.353, 0.862, 23.485], [8.72, 0.5, 15.943], [3.306, 7.475, 19.658], [3.347, 3.304, 23.533], [3.353, 9.987, 22.002], [8.605, 0.889, 21.528], [5.101, 6.14, 21.521], [10.38, 5.118, 19.831], [1.598, 2.151, 23.105], [3.354, 0.863, 23.47], [3.319, 2.283, 19.435], [5.08, 2.353, 17.553], [6.764, 10.218, 19.763], [6.953, 3.514, 18.061], [6.85, 4.736, 22.008], [8.596, 3.612, 21.714], [1.597, 7.402, 23.105], [6.882, 7.432, 19.608], [8.768, 2.837, 18.633], [8.597, 6.139, 21.524], [1.551, 6.261, 19.35], [4.92, 10.348, 17.762], [3.402, 10.202, 19.882], [1.595, 0.893, 21.524], [10.384, 10.475, 19.878], [6.856, 9.988, 22.003], [6.76, 8.947, 18.122], [5.785, 0.932, 16.393], [1.672, 7.803, 17.653], [0.388, 5.778, 13.192], [5.178, 4.878, 17.925], [9.34, 4.958, 16.258], [5.072, 7.791, 17.867], [0.824, 2.612, 16.884], [7.234, 8.624, 12.849], [2.21, 5.401, 17.493], [8.815, 10.183, 11.643], [1.509, 6.618, 16.287], [1.016, 7.456, 13.323], [8.385, 10.588, 14.053], [8.979, 7.727, 15.996], [9.879, 9.235, 16.112], [5.119, 0.791, 14.824], [6.538, 0.462, 12.5], [10.23, 6.484, 16.307], [7.247, 6.953, 13.411], [1.934, 7.306, 14.8], [7.774, 10.037, 12.742], [10.545, 1.502, 16.189]]}, "run_times": ["melt and quench of 2 cells with the learned potential PET-MAD, 64 runs (166 atoms): 2,057 to 5,194 s each on 4 vCPUs (AMD EPYC, Intel Xeon).", "r²SCAN relaxation, 127 runs (166 atoms): 99 to 726 s each on 16 vCPUs (AMD EPYC, Intel Xeon).", "HSE06 single point, 4 runs (166 atoms): 439 to 823 s each on 16 vCPUs (AMD EPYC, Intel Xeon)."]}